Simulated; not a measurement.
{"formula": "ThRhSn", "space_group": "P-62m", "property": "phonon-limited electrical resistivity", "method": {"name": "Harmonic phonons and their coupling to the electrons by linear response in r²SCAN, without spin–orbit coupling, and then the Boltzmann equation, whose result our own script scales to the converged plasma energy", "program": "dft", "known_error": "In our tests it gave 0.35 to 1.6 times the measured resistivities of 37 compounds, and typically 0.85 times."}, "notes": ["The mesh of phonons stands for a supercell 12 Å wide. The electrons' smearing of 0.4 eV, with which the phonons were calculated, can hide a weak charge-density wave. For the sums over the Fermi surface, the phonons and their coupling were interpolated onto a much denser mesh.", "The resistivity that is given without an axis is the inverse of the conductivity's mean over directions, the mean free path is a mean too, and the plasma energy a root mean square.", "Spin–orbit coupling is left out, which may matter with Th.", "In our tests on 20 superconductors, λ in r²SCAN was typically 1.5 times the value inferred from experiment."], "caution": "Some of these results are doubtful; see the notes after them.", "values": {"resistivity_300K_microohm_cm": 46, "resistivity_by_axis_300K_microohm_cm": {"a": 73, "c": 27}, "resistivity_rise_300K_percent_per_K": 0.34, "resistivity_77K_microohm_cm": 9.7, "resistivity_of_8nm_wire_along_best_of_three_axes_300K_microohm_cm": 45, "current_weighted_mean_free_path_300K_nm": 12, "drude_lifetime_300K_fs": 23, "electronic_thermal_conductivity_by_wiedemann_franz_300K_W_per_m_K": 16, "plasma_energy_eV": 2.1, "plasma_energy_by_axis_eV": {"a": 1.6, "c": 2.9}, "root_mean_square_fermi_speed_1e6_m_per_s": 0.42, "states_of_both_spins_at_fermi_level_per_eV_per_atom": 0.23, "electron_phonon_coupling_lambda": 0.2, "transport_electron_phonon_coupling": 0.19, "phonon_energy_below_which_half_of_the_transport_coupling_lies_meV": 9.6, "phonon_energy_below_which_half_of_the_resistivity_at_77K_lies_meV": 9.1}, "structure": {"cell": {"a": 7.548, "c": 4.117}, "sites": [["Th", "3f", 0.4134, 0, 0], ["Rh", "1a", 0, 0, 0], ["Rh", "2d", "1/3", "2/3", 0.5], ["Sn", "3g", 0.7507, 0, 0.5]], "relaxed_in": "r²SCAN", "starting_structure": "a calculated one from the Materials Project"}, "ground_state": {"method": "r²SCAN", "program": "dft", "energy_above_hull_meV_per_atom": 0, "magnetic_order": "none"}, "notes_on_the_results": {"notes": ["In μΩ cm, the resistivity is 1207 times the transport coupling, λ_tr, over the square of the plasma energy in eV, times 0.98 for how fully 300 K excites the phonons, and times 0.91 for the rest: the current favours the states that scatter least, and the bands change within kT of the Fermi level. The rise with temperature and the value at 77 K are by Ziman's formula, which at 77 K lay 10 to 80% above the full Boltzmann equation in our tests.", "The wire is a square one along c, the best of three directions at right angles, whose walls scatter every electron diffusely. Wires in other directions may differ: in our two tests on cubic metals, they gave up to 7% more in NiAl, and about twice as much in ReO₃.", "The mean free path isn't scaled to the converged plasma energy, and its convergence with the mesh for the Fermi surface wasn't checked. With an eighth of the points on the mesh for the Fermi surface, the resistivity comes out 2% lower, and changes by up to 3% along single directions, and the wire's differs by 2%. The full mesh's density of states is within 3% of the converged one. The phonons' own mesh wasn't refined. At q = (0, 0, 0.5) and q = (0.5, 0, 0.5) in the reciprocal axes of the cell that is given, where a distortion would double the primitive cell, the phonons are merely interpolated, so an instability there could be missed."]}, "run_times": {"this_property": ["r²SCAN single point, 2 runs (9 atoms): 10 s (54 k-points) and 26 s (588 k-points) on 4 vCPUs (Intel Xeon).", "r²SCAN relaxation (9 atoms, 225 k-points, 2 steps): 16 s on 4 vCPUs (Intel Xeon).", "r²SCAN DFPT electron–phonon coupling with its ground state, Boltzmann resistivity and Eliashberg equations (9 atoms, 324 k-points, 12-point q-mesh, 6,144-point fine k- and q-mesh): 12 min on 60 vCPUs (Intel Xeon).", "Together these used 12 vCPU-hours."]}}